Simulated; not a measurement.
{"formula": "Au5Si", "space_group": "Cm", "property": "relaxed structure and formation energy", "method": {"name": "r²SCAN", "program": "dft", "known_error": "On alloys and other crystals with few anions or none in our tests, it missed measured formation enthalpies by 0.05 eV per atom and volumes by 1.5% on average. Its competing phases and elements may have used any of our builds. Put on one zero, their energies agreed within 0.13 meV per atom in nine of ten, but about one magnetic run in fifty ended in another state."}, "notes": ["The values with spin–orbit coupling rest on a further run, with no atom moved. All the others leave it out.", "The hull is built from a list of measured and predicted phases of these elements, in the same method. Most of those were relaxed by a learned potential and then loosely by DFT, which in a few left the potential's cell as it was.", "In our tests the cohesive energies of 22 transition metals missed by 0.4 eV per atom on average, and a compound carries its elements' errors in proportion.", "The states at the Fermi level are averaged over about 0.1 eV.", "A label such as Au1 counts that element's sites, in the structure's order.", "The formation energy is relative to fcc Au and diamond Si."], "structure": {"cell": {"a": 9.861, "b": 2.883, "c": 7.586, "beta": 101.88}, "sites": [["Au", "2a", 0, 0, 0], ["Au", "2a", 0.0423, 0, 0.405], ["Au", "2a", 0.303, 0, 0.1676], ["Au", "2a", 0.3986, 0, 0.666], ["Au", "2a", 0.6924, 0, 0.83], ["Si", "2a", 0.7506, 0, 0.4234]], "relaxed_in": "r²SCAN", "before_relaxation": {"source": "a calculated one from the Alexandria database", "space_group": "Cm", "cell": {"a": 10.134, "b": 2.923, "c": 7.414, "beta": 101.86}, "sites": [["Au", "2a", 0, 0, 0], ["Au", "2a", 0.0338, 0, 0.4042], ["Au", "2a", 0.2949, 0, 0.1517], ["Au", "2a", 0.39, 0, 0.661], ["Au", "2a", 0.6803, 0, 0.8027], ["Si", "2a", 0.7393, 0, 0.4136]]}}, "values": {"formation_energy_eV_per_atom": 0.074, "energy_above_hull_meV_per_atom": 89, "cohesive_energy_eV_per_atom": 3.56, "band_gap_eV": 0.0, "states_at_fermi_level_per_eV_per_atom": 0.25, "unenhanced_sommerfeld_coefficient_mJ_per_K2_per_mol_of_atoms": 0.58, "density_g_per_cm3": 15.94, "volume_Å3_per_atom": 17.59, "magnetic_order": "none", "formation_energy_with_spin_orbit_eV_per_atom": 0.07, "band_gap_with_spin_orbit_eV": 0.0, "states_at_fermi_level_with_spin_orbit_per_eV_per_atom": 0.26, "dimensions_of_bonding": 3, "is_polar": true, "nearest_neighbours_Å": {"Au–Si": 2.49, "Au–Au": 2.88}, "neighbours": {"Au1": "11 Au at 2.88 to 3.04 Å", "Au2": "3 Si (2 at 2.49 and 1 at 2.91 Å, the nearest two 71° apart) and 11 Au (7 at 2.88 to 3.03 and 4 at 3.43 to 3.66 Å)", "Au3": "2 Si at 2.55 Å (69° apart) and 9 Au at 2.88 to 3.02 Å", "Au4": "2 Si at 2.55 Å (69° apart) and 9 Au at 2.88 to 3.03 Å", "Au5": "12 Au (10 at 2.88 to 3.04 and 2 at 3.56 Å) and 1 Si at 3.25 Å", "Si": "8 Au (6 at 2.49 to 2.55 and 2 at 2.91 to 3.25 Å) and 2 Si at 2.88 Å"}, "lowest_mixture_of_other_formulas": [{"formula": "Au4Si", "space_group": "I-42m", "share_of_atoms": 0.833, "formation_energy_eV_per_atom": -0.019, "structure_is_from": "OQMD"}, {"formula": "Au", "share_of_atoms": 0.167}], "energy_above_that_mixture_meV_per_atom": 89}, "notes_on_the_results": {"notes": ["DFT reaches this structure both by itself and after a learned potential has taken the relaxation's first steps. No distortion of lower symmetry was looked for, except any that an order of spins or orbitals brings, so the crystal may be unstable against one.", "Another structure of this formula, one from Alexandria in space group P1, lies 38 meV per atom below the crystal. That structure has a formation energy of 0.036 eV per atom and 18.5 Å³ per atom, and is listed with 6 atoms in its primitive cell. On its own mesh of k-points, that structure's gap is zero in r²SCAN.", "No lower state came from starting with parallel spins."]}, "run_times": {"relaxation_and_ground_state": ["The learned potential PET-MAD, first guess at the structure, which DFT may not use (6 atoms): 11 s on 4 vCPUs (AMD EPYC).", "r²SCAN single point, 6 runs (6 atoms): from 16 s (96 k-points, spin-polarised) to 45 s (400 k-points, spin-polarised, light settings) on 4 vCPUs (Intel Xeon), summing to 2.7 min.", "r²SCAN relaxation, 2 runs (6 atoms, 400 k-points): 8 s (2 steps) and 10 s (9 steps) on 16 vCPUs.", "r²SCAN relaxation (6 atoms, 144 k-points, 5 steps): 34 s on 4 vCPUs (Intel Xeon).", "r²SCAN single point with band energies (6 atoms, 480 k-points, bands at 571 k-points): 21 s on 16 vCPUs (Intel Xeon).", "r²SCAN single point with density of states (6 atoms, 192 k-points, 1,536-point k-mesh for the density of states): 18 s on 16 vCPUs (Intel Xeon).", "r²SCAN+SOC single point with density of states (6 atoms, 192 k-points, 1,536-point k-mesh for the density of states): 46 s on 16 vCPUs (Intel Xeon).", "Together these used 41 vCPU-minutes."]}}